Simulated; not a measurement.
{"formula": "SnO2", "space_group": "Pbcn", "property": "lattice thermal conductivity", "of": {"temperature_K": 600}, "method": {"name": "the phonons' Boltzmann equation with three-phonon, four-phonon and isotope scattering, and wave-like tunnelling between branches, on forces from r²SCAN", "program": "The DFT code, phono3py 4.13 and FourPhonon 1.3, with our own scripts for the force constants", "known_error": "In our test of r²SCAN near 300 K on 44 crystals that are bonded in three dimensions, it lay typically 13% above single crystals' measured values and 50% above polycrystals', and one in ten was off by a factor of 2."}, "notes": ["The conductivity is a mean over directions, for the perfect lattice as it is at 0 K, whether or not that survives to this temperature.", "The force constants were fitted to the forces in 118 randomly displaced supercells, with Born charges found by perturbation theory with r²SCAN.", "The strongest bonds set the cubic forces' share, which says little of a loosely held atom.", "The carriers' medians are weighted by the heat that each mode carries, and that of the free path needn't be the product of the other two. These medians follow whichever modes still carry the heat, so more scattering can raise them.", "Branches are counted from the lowest at each wavevector.", "The phonons' mesh has 729 wavevectors, and a listed mode's share of the heat is that of all its equivalent wavevectors together. The modes nearest Γ also stand for the longer waves that the mesh misses, so their shares, and those of the lowest frequencies, depend on the mesh.", "Tunnelling between branches is in the conductivity, and is left out of the shares of the heat and of the medians.", "The grains' walls are taken to scatter every phonon. The values by axis within one grain have the bulk crystal's tunnelling.", "Wavevectors q are in the reciprocal axes of the conventional cell.", "The values leave out spin–orbit coupling.", "The remaining notes are on the crystal's structure and ground state.", "The gap of an oxide of Zn, Cd, In or tetravalent Sn in r²SCAN is often half the real one."], "structure": {"cell": {"a": 4.731, "b": 5.745, "c": 5.239}, "sites": [["Sn", "4c", 0, 0.1651, 0.25], ["O", "8d", 0.2298, 0.1077, 0.5789]], "relaxed_in": "r²SCAN", "starting_structure": "a calculated one from the Open Quantum Materials Database"}, "values": {"conductivity_W_per_m_K": 12, "conductivity_by_axis_W_per_m_K": {"a": 12, "b": 11, "c": 14}, "isotopically_pure_conductivity_W_per_m_K": 12, "conductivity_in_100_nm_grains_W_per_m_K": 8.1, "conductivity_by_axis_within_one_100_nm_grain_W_per_m_K": {"a": 8.1, "b": 7.1, "c": 9.1}, "frequency_below_which_heat_is_carried_in_100_nm_grains_cm-1": {"50%": 108, "90%": 300}, "percent_of_heat_by_the_lowest_three_branches_in_100_nm_grains": 62, "lattice_thermal_diffusivity_mm2_per_s": 3.8, "isochoric_heat_capacity_MJ_per_m3_K": 3.2, "heat_carriers": {"median_free_path_nm": 37, "median_speed_km_per_s": 3.3, "median_lifetime_ps": 10, "percent_of_heat_capacity_that_carries_half_the_heat": 1.3}, "frequency_below_which_heat_is_carried_cm-1": {"50%": 84, "90%": 241}, "percent_of_heat_by_frequency_cm-1": {"0 to 50": 25, "50 to 100": 35, "100 to 150": 18, "150 to 200": 7, "200 to 250": 4, "250 to 300": 3, "300 to 350": 2, "over 350": 4}, "percent_of_heat_by_branch": {"1": 29, "2": 21, "3": 24, "4": 3, "5": 2, "6": 3, "7 to 36": 18}, "modes_that_carry_the_most_heat": [{"branch": 3, "at": "q = (0, 0, 1/9)", "equivalent_wavevectors": 2, "frequency_cm-1": 49, "speed_km_per_s": 6.7, "lifetime_ps": 50, "percent_of_heat": 2.8}, {"branch": 3, "at": "q = (0, 1/9, 0)", "equivalent_wavevectors": 2, "frequency_cm-1": 42, "speed_km_per_s": 6.3, "lifetime_ps": 53, "percent_of_heat": 2.3}, {"branch": 3, "at": "q = (1/9, 0, 0)", "equivalent_wavevectors": 2, "frequency_cm-1": 49, "speed_km_per_s": 6.1, "lifetime_ps": 44, "percent_of_heat": 2.3}, {"branch": 3, "at": "q = (0, 1/9, 1/9)", "equivalent_wavevectors": 4, "frequency_cm-1": 62, "speed_km_per_s": 6.3, "lifetime_ps": 25, "percent_of_heat": 2.0}, {"branch": 3, "at": "q = (1/9, 0, 1/9)", "equivalent_wavevectors": 4, "frequency_cm-1": 72, "speed_km_per_s": 6.5, "lifetime_ps": 19, "percent_of_heat": 1.8}, {"branch": 3, "at": "q = (1/9, 1/9, 1/9)", "equivalent_wavevectors": 8, "frequency_cm-1": 84, "speed_km_per_s": 6.3, "lifetime_ps": 12, "percent_of_heat": 1.8}, {"branch": 1, "at": "q = (0, 1/9, 1/9)", "equivalent_wavevectors": 4, "frequency_cm-1": 35, "speed_km_per_s": 3.6, "lifetime_ps": 59, "percent_of_heat": 1.6}, {"branch": 1, "at": "q = (1/9, 1/9, 1/9)", "equivalent_wavevectors": 8, "frequency_cm-1": 37, "speed_km_per_s": 3.0, "lifetime_ps": 42, "percent_of_heat": 1.5}], "heat_capacity_weighted_anharmonic_linewidth_percent_of_frequency": 1.7, "cubic_forces_at_classical_thermal_displacements_percent_of_harmonic": 18, "four_phonon_percent_of_heat_carrying_phonons_scattering": 5, "tunnelling_percent_of_conductivity": 3}, "ground_state": {"method": "r²SCAN", "program": "dft", "energy_above_hull_meV_per_atom": 17, "magnetic_order": "none"}, "notes_on_the_results": {"notes": ["The conductivity would be 6% higher without four-phonon scattering, and unchanged in the relaxation-time approximation.", "Our own correction for the longest sound waves, which phono3py's mesh samples poorly, gives 11% of the conductivity.", "Tunnelling isn't calculated again for the mean values without four-phonon scattering, with one isotope of each element and in grains, but is held at 0.42 W/(m K).", "By the fitted force constants, the lowest optical mode at Γ is 145 cm⁻¹, moving the atoms mostly along b, with 93% of its kinetic energy on Sn; and the lowest mode of the waves that double the cell, at q = (1/2, 1/2, 0), is 88 cm⁻¹, with 91% of its kinetic energy on Sn.", "A separate calculation of its harmonic spectrum, by frozen waves, found no imaginary mode at its own wavevectors.", "The remaining notes are on the crystal's structure and ground state.", "The crystal lies 17 meV per atom above another structure of this formula, one from the Materials Project in space group P4_2/mnm."]}, "run_times": {"this_property": ["Drawing of randomly displaced supercells: 2 s on 4 vCPUs (AMD EPYC).", "r²SCAN single point, 36 runs: from 8 s (60 atoms, 2×2×2 k-mesh) to 15 s (60 atoms, 12 k-points) on 16 vCPUs (AMD EPYC), summing to 6.1 min.", "r²SCAN single point, 86 runs: from 10 s (36 atoms, 12 k-points) to 35 s (60 atoms, 6 k-points) on 4 vCPUs, summing to 27 min.", "r²SCAN DFPT permittivity and Born charges with their ground state (12 atoms, 120 k-points, further k-points of its own for the field's response): 25 s on 16 vCPUs (AMD EPYC).", "phono3py and FourPhonon, phonon Boltzmann transport with three-phonon scattering and randomly sampled four-phonon processes, after a fit of force constants to given forces (12 atoms, 729 three-phonon q-points): 3.9 min on 16 vCPUs (Intel Xeon).", "Together these used 4.6 vCPU-hours."]}}